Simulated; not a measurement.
{"formula": "Rh2GeSb", "space_group": "Pmc2_1", "property": "relaxed structure and formation energy", "method": {"name": "r²SCAN", "program": "dft", "known_error": "On compounds other than oxides and halides in our tests, it missed measured formation enthalpies by 0.06 eV per atom and volumes by 1.6% on average. Its competing phases and elements may have used one too. Put on one zero, their energies agreed within 0.13 meV per atom in nine of ten, but about one magnetic run in fifty ended in another state."}, "notes": ["A learned potential took the relaxation's first steps, and DFT finished it. No distortion of lower symmetry was looked for, except any that an order of spins or orbitals brings, so the crystal may be unstable against one.", "The values with spin–orbit coupling rest on a further run, with no atom moved. All the others leave it out.", "The hull is built from a list of measured and predicted phases of these elements, in the same method. Most of those were relaxed by a learned potential and then loosely by DFT, which in a few left the potential's cell as it was.", "In our tests the cohesive energies of 22 transition metals missed by 0.4 eV per atom on average, and a compound carries its elements' errors in proportion.", "The states at the Fermi level are averaged over about 0.1 eV.", "A label such as Rh1 counts that element's sites, in the structure's order.", "The formation energy is relative to fcc Rh, diamond Ge and rhombohedral Sb."], "structure": {"cell": {"a": 3.705, "b": 6.448, "c": 5.701}, "sites": [["Rh", "2a", 0, 0.0697, 0], ["Rh", "2b", 0.5, 0.4627, 0.0103], ["Ge", "2a", 0, 0.3474, 0.7163], ["Sb", "2b", 0.5, 0.1655, 0.3215]], "relaxed_in": "r²SCAN", "before_relaxation": {"source": "a calculated one from the Open Quantum Materials Database", "space_group": "Pmc2_1", "cell": {"a": 3.739, "b": 6.488, "c": 5.745}, "sites": [["Rh", "2a", 0, 0.0683, 0], ["Rh", "2b", 0.5, 0.4602, 0.0061], ["Ge", "2a", 0, 0.3466, 0.7129], ["Sb", "2b", 0.5, 0.1657, 0.3202]]}}, "values": {"formation_energy_eV_per_atom": -0.555, "energy_above_hull_meV_per_atom": 15, "cohesive_energy_eV_per_atom": 4.88, "band_gap_eV": 0.0, "states_at_fermi_level_per_eV_per_atom": 0.15, "unenhanced_sommerfeld_coefficient_mJ_per_K2_per_mol_of_atoms": 0.35, "density_g_per_cm3": 9.76, "volume_Å3_per_atom": 17.03, "magnetic_order": "none", "formation_energy_with_spin_orbit_eV_per_atom": -0.549, "band_gap_with_spin_orbit_eV": 0.0, "states_at_fermi_level_with_spin_orbit_per_eV_per_atom": 0.15, "dimensions_of_bonding": 3, "is_polar": true, "nearest_neighbours_Å": {"Rh–Ge": 2.41, "Rh–Sb": 2.6}, "neighbours": {"Rh1": "2 Ge at 2.41 and 2.96 Å, 4 Sb (2 at 2.60 and 2 at 2.68 Å) and 4 Rh (2 at 2.99 and 2 at 3.14 Å)", "Rh2": "4 Ge (2 at 2.51 and 2 at 2.61 Å), 2 Sb at 2.61 and 2.63 Å and 4 Rh (2 at 2.89 and 2 at 3.14 Å)", "Ge": "6 Rh (5 at 2.41 to 2.61 and 1 at 2.96 Å)", "Sb": "6 Rh at 2.60 to 2.68 Å"}, "shortest_distances_of_other_pairs_Å": {"Ge–Sb": 3.14, "Ge–Ge": 3.46, "Sb–Sb": 3.56}, "lowest_mixture_of_other_formulas": [{"formula": "Rh4Ge3Sb", "space_group": "Pmc2_1", "share_of_atoms": 0.667, "formation_energy_eV_per_atom": -0.571, "structure_is_from": "our own calculations"}, {"formula": "RhSb", "space_group": "Pnma", "share_of_atoms": 0.333, "formation_energy_eV_per_atom": -0.524, "structure_is_from": "the Materials Project"}], "energy_above_that_mixture_meV_per_atom": 1}, "notes_on_the_results": {"notes": ["The crystal lies 15 meV per atom above another structure of this formula, one built by analogy with a form of Rh₂GeP, in space group P2_1/c. That structure has a formation energy of −0.569 eV per atom and 16.8 Å³ per atom, and is listed with 16 atoms in its primitive cell. On its own mesh of k-points, that structure's gap is zero in r²SCAN.", "The relaxed crystal is itself among the listed phases, one from OQMD.", "No lower state came from starting with parallel spins."]}, "run_times": {"relaxation_and_ground_state": ["The learned potential PET-MAD, first guess at the structure, which DFT may not use (8 atoms): 15 s on 4 vCPUs (AMD EPYC).", "r²SCAN single point, 5 runs (8 atoms): from 16 s (72 k-points, spin-polarised) to 34 s (660 k-points) on 4 vCPUs (AMD EPYC), summing to 1.9 min.", "r²SCAN relaxation (8 atoms, 280 k-points, 7 steps): 14 s on 16 vCPUs (AMD EPYC).", "r²SCAN single point with band energies (8 atoms, 320 k-points, bands at 282 k-points): 17 s on 16 vCPUs (AMD EPYC).", "r²SCAN single point with density of states (8 atoms, 160 k-points, 1,280-point k-mesh for the density of states): 7 s on 16 vCPUs (AMD EPYC).", "r²SCAN+SOC single point with density of states (8 atoms, 160 k-points, 1,280-point k-mesh for the density of states): 52 s on 16 vCPUs (AMD EPYC).", "Together these used 32 vCPU-minutes."]}}